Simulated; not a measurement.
{"property": "formation energy and charge levels of a defect in a 2D semiconductor or insulator", "host": "monolayer ZrSe₂ (1T)", "formula": "ZrSe2", "defect": "Ru on a site of Zr", "symbol": "Ru_Zr", "series": ["Atoms on a site of Zr, in monolayer ZrSe₂, with what is put in changing", "Monolayers with Ru on the site of a cation, with the host changing"], "method": "Plane-wave PAW DFT in our DFT code, on a free-standing monolayer that repeats only in its plane, with no symmetry and no vibrations. r²SCAN+rVV10 made 59 rough relaxations in a cell of 36 sites at one k-point, from different sites, remade bonds, random moves and net spins, and from the lowest neutral shapes among 120 relaxations in a learned potential. The search had no starts from the learned potential PET-MAD. In 3,051 other cases its starts gave a neutral form over 0.1 eV (4% of a typical gap) below the other first starts' in 1.0%, and such a form of another defect in 2.4%. That test covered only neutral states. r²SCAN+rVV10 relaxed the lowest few at each charge in the main cell of 108 sites at Γ, and HSE06, which has no dispersion here, relaxed the lowest few of those, and each charge's shape at the next. r²SCAN+rVV10 also tried HSE06's lowest. rev-vdW-DF2 relaxed only r²SCAN+rVV10's lowest, or failing that HSE06's. Each of these three functionals has its own lattice, which is held. Forces were brought under 0.025 eV/Å. The charges from −2 to +2 were tried. The screened hybrid is a single point on HSE06's structure. It is r²SCAN with a share of exact exchange that follows the sheet's calculated screening, from 7% at short range to 100% at long range. Spin–orbit coupling is only in the values that name it, which are single points with any moment along the normal. Each listed charge's lowest state in the main cell was tested by our DFT code's search for lower electronic states. A charged cell is corrected to a lone defect by our own form of the dielectric-slab correction (after Komsa and others, Phys. Rev. X 4, 031044), with r²SCAN+rVV10's static polarisabilities and the far atoms' potentials.", "lab_check_and_known_error": "This kind missed its lab check for levels, sites and ionisation energies, and passed it for the type of doping. The levels were measured by tunnelling in Mo and W dichalcogenides on substrates, while these sheets are free, and are themselves uncertain by 0.1 to 0.35 eV. With spin–orbit shifts added, HSE06's one-electron levels missed 21 measured depths by 0.30 eV on average (14% of the gap, against a mark of 10%), mostly by being shallower, and ordered 87% of clearly different pairs rightly. Its charge transition levels missed 12 by 0.29 eV (15%), the screened hybrid's by 0.27 (14%), and both ordered only 55% rightly. HSE06 had the measured type of doping in 24 of 26 cases, and the site, shape or spin in 10 of 14, some of them measured on thicker crystals, and two hosts' ionisation energies missed by 3% on average. Before doubtful measurements were set aside those were 25 of 29, 10 of 15 and, for three hosts, 6%. No formation energy was checked against a measurement. In r²SCAN+rVV10, and mostly in Mo and W dichalcogenides, a cell about twice as large moved formation energies and levels by 0.02 eV on average (under 1% of the mean energy or gap), though a shallow carrier's can move by 0.2. In that functional VASP repeated 49 formation energies to 0.02 eV on average (0.7% of their mean size), and 99 levels to under 0.01 eV (0.3% of the gap). In 59 cases from across this kind, a search with three times the starts found an HSE06 state that was over 0.1 eV lower (4% of a typical gap) at 10 of 195 charges, by up to 0.85 eV, though at none in a Mo or W dichalcogenide.", "definitions": "A defect counts as named while its guests stay near their sites and no other atom leaves its own by most of a bond. Other defects of the same atoms, such as swaps, weren't searched in full. Charge transition levels are thermodynamic, between the lowest shapes and spins found at each charge, and include the weakly screened energy of charging a sheet in vacuum. Of the band gaps, only the screened hybrid's and G₀W₀'s have that energy too, so a level just beyond another method's edge (a negative depth) can be inside a free sheet's gap. The screened hybrid's depths can be a few tenths of an eV too large, as its gap is mostly wider than G₀W₀'s and lacks spin–orbit coupling. A substrate or a dielectric would narrow the gap, and make donors and acceptors shallower. A carrier spreads over the cell if its mean weight on the outer half of the atoms is over 60% of that on all. A charge that is only such a carrier isn't counted, and a method that doesn't hold a charge has no value for its levels. A defect that is positive at mid-gap acts as a donor, and one that is negative as an acceptor, while a neutral one may still be a deep trap. There two charges are given where a level lies within 0.1 eV, and a neutral defect's spread carrier counts as given up. The screening length is 2π times the in-plane polarisability. One-electron levels are Kohn–Sham eigenvalues above that method's valence band, aligned by the far atoms with no charge correction. They're among the ten bands on either side of the last filled one, less those that spread over the cell. Without spin or spin–orbit coupling each holds two electrons. HSE06's solid reservoirs have r²SCAN+rVV10's cells, which are scaled to its own minimum unless they hold layers, chains or molecules. In a limit that is rich in one of the host's elements, the monolayer sets the other's, and no further compound is considered. A method in which the monolayer is unstable against its elements has no such limits. Heights count from the bent sheet, and nearest atoms are in Å from the defect's middle, with z along the normal. Moments are Hirshfeld's. A small v is a vacancy.", "notes": ["HSE06 suits metals poorly, so its formation energies that rest on metallic Ru are less sure, though the levels don't rest on that. In HSE06, r²SCAN+rVV10 and rev-vdW-DF2 that metal has a cohesion of about 5.3, 6.7 and 7.2 eV an atom.", "Ru_Zr(0) ended with another shape in rev-vdW-DF2 than it started with.", "Ru_Zr(-1) ended with other moments in rev-vdW-DF2 than it started with.", "Ru_Zr(-2) has its Ru 0.18 Å from the site in r²SCAN+rVV10, from which rev-vdW-DF2 starts, against HSE06's 0.00.", "At the charge +1, HSE06 didn't hold a further hole at the defect."], "host_values": {"lattice_constants_Å": {"HSE06": [3.792], "r²SCAN+rVV10": [3.793], "rev-vdW-DF2": [3.777]}, "bonds_in_HSE06_Å": {"Zr–Se": [2.69]}, "band_gap_eV": {"HSE06": 1.21, "screened hybrid": 1.82, "r²SCAN+rVV10": 0.84, "rev-vdW-DF2": 0.46, "r²SCAN+rVV10 with spin–orbit coupling": 0.69, "G₀W₀ from r²SCAN, on HSE06's structure": 1.74}, "valence_band_from_the_vacuum_eV": {"HSE06": -6.18, "screened hybrid": -6.5, "r²SCAN+rVV10": -5.99, "rev-vdW-DF2": -5.76, "r²SCAN+rVV10 with spin–orbit coupling": -5.83}, "static_screening_length_in_r²SCAN+rVV10_Å": 169.1, "carriers_trapped_by_the_perfect_sheet": {"about": "In the same cells and methods, the sheet with no defect was searched for a pair of holes or of electrons that traps itself, from joined atoms and broken bonds, and in HSE06 for a single carrier, from a few distortions. A positive depth means that they are lower trapped than in the band, and a negative one that the state is metastable. No barrier to trapping was calculated, and none of this was checked against a measurement.", "states": [{"carriers": "two holes", "structure_in_HSE06": "Of the host's atoms, these have drawn together: Se–Se from 3.79 to 2.39 Å. Of the host's atoms, these have drawn apart: Se–Zr from 2.69 to 3.69 Å (×2). The sheet bends by 0.3 Å across the cell.", "transition": "(+2/0)", "above_the_valence_band_eV": {"HSE06": -0.48, "screened hybrid": -0.25, "r²SCAN+rVV10": -0.73}}]}, "formation_energy_eV_per_formula_unit": {"HSE06": -4.71, "r²SCAN+rVV10": -4.49, "rev-vdW-DF2": -3.9}}, "formation_energy_when_neutral_eV": {"caution": "Some of these results are doubtful; see the notes after them.", "from hcp Ru and hcp Zr": {"HSE06": 4.49, "r²SCAN+rVV10": 4.82, "rev-vdW-DF2": 4.23}, "on the two limits": "They are lower bounds, since a guest's own compounds with the host's elements may form first, which can raise them by several eV.", "Zr-rich, with Ru from hcp Ru": {"HSE06": 4.49, "r²SCAN+rVV10": 4.82, "rev-vdW-DF2": 4.23}, "Se-rich, with Ru from hcp Ru": {"HSE06": -0.21, "r²SCAN+rVV10": 0.34, "rev-vdW-DF2": 0.33}, "notes_on_the_results": {"caution": ["In rev-vdW-DF2 a carrier spreads over the cell, unlike in HSE06."]}}, "charge_with_the_Fermi_level_at_mid_gap": {"HSE06": "-1", "screened hybrid": "-1", "r²SCAN+rVV10": "-1", "rev-vdW-DF2": "-1"}, "charges_stable_within_the_gap": {"HSE06": [0, -1, -2], "screened hybrid": [0, -1, -2]}, "charge_transition_levels": [{"transition": "(+2/0)", "caution": "Some of these results are doubtful; see the notes after them.", "from_the_vacuum_eV": {"HSE06": -6.65, "screened hybrid": -6.62}, "above_the_valence_band_eV": {"HSE06": -0.47, "screened hybrid": -0.12}, "below_the_conduction_band_eV": {"HSE06": 1.68, "screened hybrid": 1.95}, "notes_on_the_results": {"caution": ["In HSE06 and the screened hybrid the perfect sheet's own level for trapped holes is deeper than this one or within 0.2 eV of it, so in this step the defect holds them little better, if at all. At the charge +2 the carrier is lower when spread over the cell in HSE06, where a higher state that holds it is counted."]}}, {"transition": "(0/-1)", "caution": "Some of these results are doubtful; see the notes after them.", "from_the_vacuum_eV": {"HSE06": -5.81, "screened hybrid": -5.78, "r²SCAN+rVV10": -5.72, "rev-vdW-DF2": -5.6, "r²SCAN+rVV10 with spin–orbit coupling": -5.71}, "above_the_valence_band_eV": {"HSE06": 0.37, "screened hybrid": 0.72, "r²SCAN+rVV10": 0.27, "rev-vdW-DF2": 0.17, "r²SCAN+rVV10 with spin–orbit coupling": 0.12}, "below_the_conduction_band_eV": {"HSE06": 0.84, "screened hybrid": 1.1, "r²SCAN+rVV10": 0.57, "rev-vdW-DF2": 0.29, "r²SCAN+rVV10 with spin–orbit coupling": 0.57}, "notes_on_the_results": {"caution": ["In rev-vdW-DF2 a carrier spreads over the cell, unlike in HSE06."]}}, {"transition": "(-1/-2)", "caution": "Some of these results are doubtful; see the notes after them.", "from_the_vacuum_eV": {"HSE06": -5.17, "screened hybrid": -5.22, "r²SCAN+rVV10": -5.24, "rev-vdW-DF2": -5.36, "r²SCAN+rVV10 with spin–orbit coupling": -5.24}, "above_the_valence_band_eV": {"HSE06": 1.0, "screened hybrid": 1.28, "r²SCAN+rVV10": 0.74, "rev-vdW-DF2": 0.4, "r²SCAN+rVV10 with spin–orbit coupling": 0.59}, "below_the_conduction_band_eV": {"HSE06": 0.2, "screened hybrid": 0.55, "r²SCAN+rVV10": 0.1, "rev-vdW-DF2": 0.06, "r²SCAN+rVV10 with spin–orbit coupling": 0.09}, "notes_on_the_results": {"caution": ["In rev-vdW-DF2 a carrier spreads over the cell, unlike in HSE06."]}}], "agreement_of_the_methods": "HSE06, r²SCAN+rVV10 and rev-vdW-DF2 agree on the sign of the formation energy from the elements, and span 0.59 eV, or 12% of the largest. HSE06, screened hybrid, r²SCAN+rVV10 and rev-vdW-DF2 agree on its charge at mid-gap. From the vacuum, the 2 functionals' (+2/0) levels span 0.03 eV, or 2% of HSE06's gap. From the vacuum, the 4 functionals' (0/-1) levels span 0.21 eV, or 17% of HSE06's gap. From the vacuum, the 4 functionals' (-1/-2) levels span 0.19 eV, or 16% of HSE06's gap.", "states": [{"charge": 2, "method": "HSE06", "net_spin_μB": 0, "structure": "One Ru lies 0.12 Å along the normal and 0.42 Å sideways from a site of Zr, with 6 Se at 2.32, 2.46 (×2), 2.59 (×2) and 2.77 Å and 4 Zr at 3.48 (×2) and 3.80 (×2) Å.", "one_electron_levels_in_the_gap_eV": {"HSE06": ["0.34 (×2): empty, 69% on Se, 21% on Ru, 10% on Zr"]}, "charge_correction_eV": 1.53, "nearest_atoms": ["Ru 0.00 0.00 -0.11", "Se 1.50 0.86 -1.65", "Se -2.00 -1.16 1.42", "Se 1.37 -1.20 1.54", "Se -0.35 1.78 1.55", "Se -2.06 0.81 -1.45", "Se -0.32 -2.19 -1.47", "Zr 1.53 3.10 0.10", "Zr 3.46 -0.24 0.10", "Zr -2.23 -3.44 0.03", "Zr -4.10 -0.22 0.05", "Zr 1.50 -3.49 -0.03", "Zr -2.27 3.05 -0.02"]}, {"charge": 0, "method": "HSE06", "net_spin_μB": 2, "structure": "One Ru lies on a site of Zr, with 6 Se at 2.56 Å and 6 Zr at 3.74 Å.", "largest_moments_μB": ["Ru 1.55", "Se 0.06", "Se 0.06"], "Bader_charges_e": ["Ru +0.71"], "one_electron_levels_in_the_gap_eV": {"HSE06": ["0.85 (×2): down, empty, 52% on Ru, 31% on Se, 18% on Zr"], "r²SCAN+rVV10 with spin–orbit coupling": ["0.11: empty", "0.21: empty"]}, "nearest_atoms": ["Ru 0.00 0.00 0.01", "Se 1.77 -1.02 1.52", "Se -1.78 1.03 -1.51", "Se 0.00 -2.05 -1.52", "Se 1.77 1.03 -1.53", "Se 0.00 2.05 1.54", "Se -1.78 -1.02 1.54", "Zr 1.86 3.23 0.00", "Zr -1.87 -3.22 0.01", "Zr 3.74 0.00 -0.01", "Zr -1.87 3.24 0.02", "Zr -3.74 0.00 0.02", "Zr 1.87 -3.24 0.00"]}, {"charge": -1, "method": "HSE06", "net_spin_μB": 1, "structure": "One Ru lies on a site of Zr, with 6 Se at 2.57 (×4) and 2.61 (×2) Å and 6 Zr at 3.62 (×2), 3.64 (×2) and 3.74 (×2) Å.", "largest_moments_μB": ["Ru 0.88"], "Bader_charges_e": ["Ru +0.57"], "one_electron_levels_in_the_gap_eV": {"HSE06": ["1.12: down, empty, 43% on Zr, 33% on Se, 25% on Ru"], "r²SCAN+rVV10 with spin–orbit coupling": ["0.39: empty"]}, "charge_correction_eV": 0.41, "nearest_atoms": ["Ru 0.00 0.00 0.00", "Se 1.80 1.02 -1.53", "Se -1.80 1.02 -1.53", "Se 1.80 -1.01 1.54", "Se -1.80 -1.01 1.54", "Se 0.00 2.06 1.61", "Se 0.00 -2.05 -1.61", "Zr 1.82 -3.13 -0.04", "Zr -1.82 -3.13 -0.05", "Zr -1.82 3.15 0.04", "Zr 1.82 3.15 0.04", "Zr -3.74 0.01 0.01", "Zr 3.74 0.01 0.00"]}, {"charge": -2, "method": "HSE06", "net_spin_μB": 0, "structure": "One Ru lies on a site of Zr, with 6 Se at 2.61 Å and 6 Zr at 3.59 Å.", "Bader_charges_e": ["Ru +0.39"], "one_electron_levels_in_the_gap_eV": {"HSE06": [], "r²SCAN+rVV10 with spin–orbit coupling": []}, "charge_correction_eV": 1.66, "nearest_atoms": ["Ru 0.00 0.00 0.00", "Se 1.78 1.03 -1.60", "Se -1.78 1.03 -1.60", "Se 0.00 2.06 1.60", "Se 0.00 -2.06 -1.60", "Se 1.79 -1.03 1.60", "Se -1.78 -1.03 1.61", "Zr -1.79 -3.10 0.00", "Zr -3.59 0.00 0.00", "Zr 3.59 0.00 0.00", "Zr 1.80 -3.11 0.00", "Zr 1.80 3.11 0.00", "Zr -1.79 3.11 0.00"]}], "run_times": ["r²SCAN+rVV10 single point in our DFT code (36 atoms): 15 s on 4 vCPUs (AMD EPYC).", "r²SCAN+rVV10 rough relaxations of the search, up to eight in turn, in our DFT code, 14 runs (36 atoms): 58 to 1,425 s each on 4 vCPUs (AMD EPYC 9755).", "relaxations with a learned potential, and not DFT (36 atoms): 4 s on one shared H100.", "r²SCAN+rVV10 single point in our DFT code, 5 runs (108 atoms): 42 to 279 s each on 16 vCPUs (AMD EPYC, AMD EPYC 9755).", "r²SCAN+rVV10 relaxation in our DFT code, 11 runs (108 atoms): 162 to 3,107 s each on 16 vCPUs (AMD EPYC 9755).", "HSE06 single point in our DFT code (108 atoms): 16 s on one H200.", "HSE06 relaxation in our DFT code, 10 runs (108 atoms): 14 to 57 s each on one H100.", "HSE06 search for a lower electronic state in our DFT code, 4 runs (108 atoms): 67 to 111 s each on one H100.", "screened hybrid single point in our DFT code (108 atoms): 32 s on one H200.", "screened hybrid single point with a search for a lower electronic state in our DFT code, 4 runs (108 atoms): 56 to 204 s each on one H100.", "rev-vdW-DF2 single point in our DFT code (108 atoms): 57 s on 16 vCPUs (AMD EPYC).", "rev-vdW-DF2 relaxation with a search for a lower electronic state in our DFT code, 4 runs (108 atoms): 142 to 556 s each on 16 vCPUs (AMD EPYC 9755).", "r²SCAN+rVV10 search for a lower electronic state in our DFT code, 3 runs (108 atoms): 656 to 845 s each on 16 vCPUs (AMD EPYC 9755, Intel Xeon 6975P-C).", "r²SCAN+rVV10 spin–orbit single point in our DFT code (108 atoms): 15 s on one H200.", "r²SCAN+rVV10 spin–orbit single point with a search for a lower electronic state in our DFT code, 3 runs (108 atoms): 25 to 60 s each on one H100."]}